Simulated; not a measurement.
{"material": "amorphous Sn₆₄Ga₂₇Zn₉ oxide", "family": "amorphous oxide semiconductors", "design": {"base": "Sn", "second": "Zn", "second_percent": 9, "third": "Ga", "third_percent": 27, "fourth": null, "fourth_percent": 0}, "nominal_atomic_percent": {"Ga": 9.73, "O": 63.96, "Sn": 23.06, "Zn": 3.24}, "method": "One cell of this glass, which learned potentials quenched from the melt and DFT then relaxed. One cell's values scatter about the glass's. Springs kept the hot anions from pairing. So fast a quench leaves more disorder than a real glass has, and the composition may really crystallise or unmix. VASP then calculated the cells in r²SCAN+rVV10 at one k-point, without spin. A cell counts as relaxed if no force is over 0.15 eV/Å. A learned potential proposes how the ions follow a strain or a field, and directions in which it slides are pinned. That can leave one cell's modulus a fifth too high. The moduli are Voigt's averages, an upper bound. Neighbours are counted within 1.32 times the cation's usual distance to its three nearest anions, and their means are over the cations. The mean bond length averages each kind of bond's median. The formation energy is from the elements' crystals and molecules, whose runs had their own cutoff and k-meshes, with no correction. The electrons' responses are plain r²SCAN's. ε∞ is from our DFT code, by perturbation theory on a 3×3×3 mesh, with the cells as VASP had relaxed them. The ions' part of κ is VASP's, with Born charges from a finite field at one k-point. The spectrum is VASP's, of independent electrons on a 3×3×3 mesh, with the empty bands raised by HSE06's shift. Tauc's line is fitted where α is 30,000 to 200,000 per cm, and no gap is given where it ends well below the cells' lowest transitions. The index is at 633 nm, from our DFT code's ε∞, with that spectrum's dispersion.", "check_against_measurements": {"summary": "Against measurements on dense films and bulk glasses of oxides and oxynitrides, this method's mean error, and its root-mean-square error in a change, were: density 1% low and 5% (45 cases); Young's modulus 18% low and 21% (29 cases); index 1% high and 3% (34 cases); dielectric constant κ 3% low and 37% (76 cases); Tauc gap 13% low and 23% (31 cases, and 1 with no value). Over amorphous materials of all sorts, they were 1% high and 2% for 50 bond lengths, and 1% high and 13% for 53 coordination numbers. No formation energy or thermal conductivity was compared. Those cases had ε∞ from VASP's finite field at one k-point, so the index and κ with our DFT code's ε∞ haven't been compared with measurements.", "properties": {"density": {"bar": "met", "least_change_taken_as_resolved": "12%"}, "Young's modulus": {"bar": "missed, with an error in a change of 21% (23% among films), against a bar of 11% and 64% for predicting no change", "least_change_taken_as_resolved": "26%"}, "refractive index": {"bar": "missed, with an error in a change of 4.1% among films, against a bar of 3.5% and 19% for predicting no change", "least_change_taken_as_resolved": "7%"}, "dielectric constant κ": {"bar": "missed, with an error in a change of 37% (45% among films), against a bar of 15% and 90% for predicting no change", "least_change_taken_as_resolved": "57%"}, "mean bond length": {"bar": "missed, with an error in a change of 2.7% among films, against a bar of 2% and 22% for predicting no change", "least_change_taken_as_resolved": "4%"}, "mean coordination number": {"bar": "missed, with an error in a change of 13% (15% among films), against a bar of 10% and 69% for predicting no change", "least_change_taken_as_resolved": "17%"}}}, "atoms_in_the_cell": {"Ga": 10, "O": 64, "Sn": 23, "Zn": 3}, "density_g_per_cm3": 6.111, "youngs_modulus_gpa": 122.653, "mean_coordination": 5.528, "mean_bond_length_angstrom": 2.036, "formation_energy_ev_per_atom": -1.767, "static_dielectric_constant": 13.62, "refractive_index": 2.08, "bulk_modulus_gpa": 118.695, "shear_modulus_gpa": 46.187, "electronic_dielectric_constant": 4.12, "hse06_gap_between_levels_at_gamma_ev": 2.181, "failures": [], "structure_from_the_learned_potential": {"cubic_cell_side_angstrom": 10.825, "positions_angstrom": {"Ga": [[4.296, 4.463, 3.922], [2.781, 0.68, 2.888], [3.924, 3.326, 1.312], [5.317, 3.886, 7.057], [9.994, 6.17, 3.555], [7.902, 8.253, 4.911], [10.698, 2.161, 7.682], [5.657, 6.731, 5.058], [2.305, 10.058, 0.159], [2.383, 9.038, 7.01]], "O": [[4.934, 10.584, 6.402], [2.776, 1.861, 1.493], [2.519, 4.022, 10.789], [2.496, 7.123, 1.13], [8.437, 7.042, 0.072], [2.576, 9.895, 5.391], [7.372, 10.409, 7.169], [6.855, 4.965, 0.513], [5.742, 0.541, 1.031], [8.939, 4.995, 2.485], [0.106, 8.239, 4.139], [5.981, 10.557, 9.453], [7.347, 6.502, 5.729], [2.872, 6.166, 8.636], [2.59, 4.267, 4.927], [6.147, 7.887, 1.57], [0.534, 9.323, 7.044], [0.874, 6.118, 2.919], [6.346, 8.075, 9.299], [0.806, 5.31, 7.053], [6.977, 3.506, 6.205], [2.068, 9.998, 2.048], [4.859, 3.128, 10.591], [0.363, 3.175, 9.267], [5.019, 2.99, 2.856], [6.154, 8.424, 4.299], [0.228, 5.861, 10.564], [7.879, 1.966, 10.349], [9.874, 0.645, 6.052], [9.37, 9.445, 9.479], [8.413, 5.418, 8.46], [9.821, 5.873, 5.352], [5.643, 5.138, 8.39], [8.579, 7.439, 3.187], [4.522, 0.118, 3.451], [2.074, 7.364, 6.119], [5.731, 2.197, 8.126], [3.546, 7.915, 3.526], [10.544, 0.101, 3.319], [4.668, 6.343, 10.649], [3.405, 3.767, 7.517], [5.715, 5.816, 3.311], [8.028, 1.696, 2.403], [4.823, 7.964, 6.36], [1.4, 1.535, 6.912], [4.728, 2.459, 5.654], [4.026, 9.214, 0.182], [9.76, 0.882, 8.601], [7.005, 1.225, 4.656], [1.46, 8.633, 10.042], [0.492, 3.637, 1.513], [3.58, 9.058, 8.388], [10.745, 8.381, 1.406], [2.019, 1.477, 4.304], [9.779, 2.838, 4.087], [1.806, 0.661, 10.028], [8.262, 9.907, 4.037], [3.392, 4.859, 2.274], [9.074, 8.407, 6.339], [4.671, 5.3, 5.695], [10.301, 1.508, 0.817], [9.697, 3.627, 7.249], [8.208, 9.96, 1.01], [10.415, 7.088, 8.387]], "Sn": [[4.411, 9.355, 4.75], [10.524, 5.02, 8.718], [6.85, 6.087, 9.676], [5.993, 1.665, 10.047], [9.086, 0.431, 10.48], [2.748, 2.501, 5.884], [6.257, 1.274, 6.463], [1.661, 8.096, 2.818], [5.592, 9.252, 7.816], [1.572, 5.311, 1.224], [8.346, 4.885, 6.461], [0.041, 7.337, 6.382], [1.265, 2.325, 0.075], [9.008, 1.026, 4.289], [6.12, 9.387, 0.301], [9.414, 10.052, 7.472], [3.272, 7.617, 9.922], [9.511, 9.337, 2.608], [10.313, 7.802, 10.293], [9.522, 3.055, 2.14], [7.425, 6.292, 1.849], [6.084, 1.316, 2.857], [2.754, 5.542, 6.697]], "Zn": [[0.867, 0.124, 5.24], [3.999, 4.691, 9.514], [4.446, 6.798, 1.888]]}}, "structure_relaxed_by_dft": {"cubic_cell_side_angstrom": 10.809, "positions_angstrom": {"Ga": [[4.277, 4.456, 3.921], [2.766, 0.683, 2.886], [3.916, 3.338, 1.299], [5.313, 3.871, 7.055], [9.965, 6.128, 3.551], [7.891, 8.238, 4.903], [10.681, 2.146, 7.664], [5.652, 6.72, 5.048], [2.291, 10.052, 0.156], [2.383, 9.042, 7.017]], "O": [[4.924, 10.57, 6.399], [2.77, 1.856, 1.477], [2.51, 4.02, 10.764], [2.484, 7.123, 1.125], [8.427, 7.033, 0.083], [2.572, 9.882, 5.377], [7.365, 10.385, 7.149], [6.857, 4.94, 0.507], [5.729, 0.551, 1.032], [8.901, 4.969, 2.483], [0.114, 8.239, 4.17], [6.004, 10.544, 9.44], [7.345, 6.477, 5.707], [2.876, 6.165, 8.624], [2.573, 4.264, 4.918], [6.144, 7.89, 1.583], [0.534, 9.33, 7.039], [0.861, 6.12, 2.912], [6.351, 8.057, 9.281], [0.827, 5.265, 7.034], [6.971, 3.484, 6.184], [2.055, 9.979, 2.051], [4.86, 3.134, 10.565], [0.345, 3.169, 9.26], [5.007, 2.993, 2.853], [6.143, 8.424, 4.289], [0.22, 5.846, 10.546], [7.878, 1.98, 10.339], [9.851, 0.655, 6.052], [9.349, 9.416, 9.466], [8.414, 5.41, 8.445], [9.817, 5.86, 5.354], [5.651, 5.13, 8.378], [8.572, 7.424, 3.184], [4.515, 0.116, 3.445], [2.08, 7.36, 6.122], [5.727, 2.189, 8.118], [3.539, 7.897, 3.53], [10.528, 0.104, 3.305], [4.671, 6.338, 10.643], [3.399, 3.755, 7.518], [5.718, 5.804, 3.3], [8.005, 1.695, 2.391], [4.825, 7.948, 6.36], [1.416, 1.507, 6.923], [4.712, 2.441, 5.635], [4.024, 9.217, 0.191], [9.736, 0.879, 8.598], [6.989, 1.216, 4.65], [1.454, 8.621, 10.015], [0.482, 3.638, 1.518], [3.597, 9.055, 8.389], [10.73, 8.376, 1.405], [2.002, 1.492, 4.299], [9.753, 2.844, 4.087], [1.781, 0.664, 9.995], [8.239, 9.899, 4.025], [3.374, 4.868, 2.272], [9.056, 8.396, 6.335], [4.667, 5.289, 5.692], [10.291, 1.491, 0.817], [9.686, 3.61, 7.213], [8.189, 9.943, 1.009], [10.428, 7.076, 8.351]], "Sn": [[4.404, 9.342, 4.748], [10.526, 5.015, 8.688], [6.856, 6.078, 9.664], [5.994, 1.67, 10.035], [9.069, 0.427, 10.464], [2.734, 2.499, 5.882], [6.244, 1.272, 6.453], [1.653, 8.088, 2.824], [5.605, 9.236, 7.805], [1.567, 5.309, 1.22], [8.337, 4.865, 6.447], [0.047, 7.352, 6.342], [1.256, 2.328, 0.071], [8.995, 1.023, 4.285], [6.11, 9.383, 0.31], [9.404, 10.035, 7.469], [3.275, 7.612, 9.915], [9.485, 9.325, 2.596], [10.298, 7.783, 10.272], [9.498, 3.043, 2.135], [7.398, 6.276, 1.85], [6.066, 1.323, 2.859], [2.759, 5.536, 6.69]], "Zn": [[0.862, 0.121, 5.23], [3.999, 4.684, 9.498], [4.433, 6.798, 1.893]]}}, "run_times": ["melt and quench on the learned potential PET-MAD-S 1.6, 6 runs (100 to 103 atoms): 2,400 to 3,637 s each on 16 vCPUs (AMD EPYC, Intel Xeon).", "r²SCAN response to a field in our DFT code, 4 runs (100 to 102 atoms): 27 to 29 s each on one H100."]}